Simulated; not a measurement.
{"series": "Mg through sheets with two chalcogen vacancies, one in each face and as close as they can be", "what_changes": "the sheet", "about": "These values are gathered from the members' own records, and the series may have further members that aren't given here. A pair of members is compared in the methods that have both. The methods disagree on it if two put it in opposite orders, each by more than any stated margin, and it's otherwise too close to tell if one is within that margin. Signs are counted likewise. A percentage is null where the mean size is within the margin. Agreement between methods doesn't show that they're right.", "quantities": [{"quantity": "the barrier for one neutral atom to pass through, from where it lands on the upper face (0 where it falls into the opening; a low one can hide a deep trap, as it leaves out the energy to get away), in eV", "methods_and_checks": ["Plane-wave PAW DFT in our DFT code, on a neutral, free-standing sheet. r²SCAN+rVV10 (in TaS₂ and NbS₂, rev-vdW-DF2) relaxed the minima and paths, which the learned potential PET-MAD-S 1.6 proposed, and the other functionals are single points at its structures. The barriers are unchecked, as we found no measured one for a metal's passage through a known opening. Against related measurements, mostly on supported sheets or bulk crystals, r²SCAN+rVV10 missed two of our marks. Taking a top under the free atom's energy plus 0.3 eV as passable, it gave 4 of 5 reported outcomes (3 of them inferred with DFT's help), but not the only one that was blocked, Au at bilayer silica. For K on graphene it gave a binding 46% (0.46 eV) stronger, and a height just over 7% lower, than those on graphite, against marks of 25% and 7%. It met our marks on 6 bond lengths in graphene's holes (1.2% off on average; 4 are EXAFS fits of N-doped carbon powders) and on adatoms' sites and magnetism (5 of 6 right, but not Co's site). The search can miss a lower path or minimum. A second one, with other random starts and twice the effort, moved 5 of 58 random cases' barriers by over 0.1 eV: one down by 0.4 eV (53%), and four up by 8 to 14%. Another learned potential led DFT to a barrier over 0.1 eV lower in 2 of 27 (by 4 to 5%), and to such a deeper minimum in 1 of 28 (by 7% of its binding). Cells about twice as large moved 10 barriers by 0.05 eV on average (1.5% of their mean, but 45% of the smallest), and their binding energies by up to 7%, though the cases that depend most on the k-mesh weren't among them. In 4 cases VASP, on the same structures, differed by up to 0.02 eV in the barrier (at most 8%) and up to 0.13 eV in the binding energy (29% of that one)."], "members": [{"member": "monolayer 1H-MoSe₂", "r²SCAN+rVV10": 2.22, "HSE06+rVV10": 1.78, "rev-vdW-DF2": 2.22, "RPBE": 2.36}, {"member": "monolayer 1H-MoTe₂", "note": "In r²SCAN+rVV10 the cell's moment is 0 μB at the upper landing and 2 at the top, so the barrier assumes that the spin changes freely on the way. In r²SCAN+rVV10 the opening holds the atom 1.1 eV more tightly than the perfect sheet does, so getting away costs more than passing. The finer k-mesh moved r²SCAN+rVV10's barrier from 0.58 to 0.72 eV, so it probably depends on the cell's size too.", "r²SCAN+rVV10": 0.72, "HSE06+rVV10": 0.56, "rev-vdW-DF2": 0.94, "RPBE": 0.85}, {"member": "monolayer 1H-NbS₂", "rev-vdW-DF2": 1.95, "RPBE": 1.78}, {"member": "monolayer 1H-TaS₂", "rev-vdW-DF2": 2.29, "r²SCAN+rVV10": 2.33, "RPBE": 2.13}, {"member": "monolayer 1H-WSe₂", "r²SCAN+rVV10": 2.63, "HSE06+rVV10": 2.46, "rev-vdW-DF2": 2.67, "RPBE": 2.83}, {"member": "monolayer 1T-HfSe₂", "r²SCAN+rVV10": 1.22, "HSE06+rVV10": 1.2, "rev-vdW-DF2": 1.01, "RPBE": 1.26}, {"member": "monolayer 1T-HfS₂", "r²SCAN+rVV10": 2.08, "HSE06+rVV10": 2.1, "rev-vdW-DF2": 1.73}, {"member": "monolayer 1T-PtSe₂", "note": "In r²SCAN+rVV10 the opening holds the atom 2.2 eV more tightly than the perfect sheet does, so getting away costs more than passing.", "r²SCAN+rVV10": 0.98, "HSE06+rVV10": 1.07, "rev-vdW-DF2": 1.05, "RPBE": 1.08}, {"member": "monolayer 1T-SnS₂", "note": "A trap lies on the path, out of which the atom has to climb about 2.6 eV in r²SCAN+rVV10, more than the barrier from above. The finer k-mesh moved r²SCAN+rVV10's barrier from 1.16 to 1.41 eV, so it probably depends on the cell's size too.", "r²SCAN+rVV10": 1.41, "HSE06+rVV10": 1.54, "rev-vdW-DF2": 1.09, "RPBE": 1.04}, {"member": "monolayer 1T-TiS₂", "note": "In r²SCAN+rVV10 the cell's moment is 6 μB at the upper landing and 0 at the top, so the barrier assumes that the spin changes freely on the way. ", "r²SCAN+rVV10": 1.33, "HSE06+rVV10": 1.24, "rev-vdW-DF2": 1.09, "RPBE": 1.27}, {"member": "monolayer 1T-ZrS₂", "r²SCAN+rVV10": 1.58, "HSE06+rVV10": 1.37, "rev-vdW-DF2": 1.39, "RPBE": 1.54}]}, {"quantity": "the atom's binding energy in the deepest minimum that was found at the opening with the sheet's atoms in their places, from the free atom (positive where it binds), in eV", "methods_and_checks": ["Plane-wave PAW DFT in our DFT code, on a neutral, free-standing sheet. r²SCAN+rVV10 (in TaS₂ and NbS₂, rev-vdW-DF2) relaxed the minima and paths, which the learned potential PET-MAD-S 1.6 proposed, and the other functionals are single points at its structures. The barriers are unchecked, as we found no measured one for a metal's passage through a known opening. Against related measurements, mostly on supported sheets or bulk crystals, r²SCAN+rVV10 missed two of our marks. Taking a top under the free atom's energy plus 0.3 eV as passable, it gave 4 of 5 reported outcomes (3 of them inferred with DFT's help), but not the only one that was blocked, Au at bilayer silica. For K on graphene it gave a binding 46% (0.46 eV) stronger, and a height just over 7% lower, than those on graphite, against marks of 25% and 7%. It met our marks on 6 bond lengths in graphene's holes (1.2% off on average; 4 are EXAFS fits of N-doped carbon powders) and on adatoms' sites and magnetism (5 of 6 right, but not Co's site). The search can miss a lower path or minimum. A second one, with other random starts and twice the effort, moved 5 of 58 random cases' barriers by over 0.1 eV: one down by 0.4 eV (53%), and four up by 8 to 14%. Another learned potential led DFT to a barrier over 0.1 eV lower in 2 of 27 (by 4 to 5%), and to such a deeper minimum in 1 of 28 (by 7% of its binding). Cells about twice as large moved 10 barriers by 0.05 eV on average (1.5% of their mean, but 45% of the smallest), and their binding energies by up to 7%, though the cases that depend most on the k-mesh weren't among them. In 4 cases VASP, on the same structures, differed by up to 0.02 eV in the barrier (at most 8%) and up to 0.13 eV in the binding energy (29% of that one)."], "members": [{"member": "monolayer 1H-MoSe₂", "r²SCAN+rVV10": 1.46, "HSE06+rVV10": 1.64, "rev-vdW-DF2": 1.05, "RPBE": 0.7}, {"member": "monolayer 1H-MoTe₂", "note": "In its deepest minimum the guest has taken the site of one Mo, which it has pushed 2.2 Å away. That minimum still counts, as that atom keeps at least half of its bonds. The finer k-mesh moved r²SCAN+rVV10's barrier from 0.58 to 0.72 eV, so it probably depends on the cell's size too.", "r²SCAN+rVV10": 1.5, "HSE06+rVV10": 2.23, "rev-vdW-DF2": 0.89, "RPBE": 0.57}, {"member": "monolayer 1H-NbS₂", "rev-vdW-DF2": 2.52, "r²SCAN+rVV10": 2.92, "RPBE": 2.19}, {"member": "monolayer 1H-TaS₂", "rev-vdW-DF2": 2.4, "r²SCAN+rVV10": 2.75, "RPBE": 2.02}, {"member": "monolayer 1H-WSe₂", "r²SCAN+rVV10": 1.07, "HSE06+rVV10": 1.16, "rev-vdW-DF2": 0.66, "RPBE": 0.29}, {"member": "monolayer 1T-HfSe₂", "r²SCAN+rVV10": 1.58, "HSE06+rVV10": 1.53, "rev-vdW-DF2": 1.38, "RPBE": 1.08}, {"member": "monolayer 1T-HfS₂", "r²SCAN+rVV10": 1.69, "HSE06+rVV10": 1.63, "rev-vdW-DF2": 1.38, "RPBE": 1.08}, {"member": "monolayer 1T-PtSe₂", "r²SCAN+rVV10": 3.22, "HSE06+rVV10": 3.15, "rev-vdW-DF2": 2.66, "RPBE": 2.32}, {"member": "monolayer 1T-SnS₂", "note": "In r²SCAN+rVV10 a minimum with an atom of the sheet out of its place lies 1.47 eV deeper. The finer k-mesh moved r²SCAN+rVV10's barrier from 1.16 to 1.41 eV, so it probably depends on the cell's size too.", "r²SCAN+rVV10": 2.48, "HSE06+rVV10": 2.38, "rev-vdW-DF2": 2.12, "RPBE": 1.76}, {"member": "monolayer 1T-TiS₂", "r²SCAN+rVV10": 2.28, "HSE06+rVV10": 2.19, "rev-vdW-DF2": 1.81, "RPBE": 1.52}, {"member": "monolayer 1T-ZrS₂", "r²SCAN+rVV10": 1.75, "HSE06+rVV10": 1.62, "rev-vdW-DF2": 1.51, "RPBE": 1.21}], "agreement": {"margin": 0.1, "all methods": {"on_each_member's_sign": {"agree": 11, "disagree": 0}, "on_each_pair's_order": {"agree": 44, "disagree": 5, "too_close_to_tell": 6}}, "rev-vdW-DF2 against r²SCAN+rVV10": {"on_each_member's_sign": {"agree": 11, "disagree": 0}, "on_each_pair's_order": {"agree": 51, "disagree": 0, "too_close_to_tell": 4}, "mean_difference": -0.393, "mean_absolute_difference_as_percent_of_the_mean_size": 19.0, "mean_absolute_difference_in_changes_between_members_as_percent_of_their_mean_size": 17.5}, "RPBE against r²SCAN+rVV10": {"on_each_member's_sign": {"agree": 11, "disagree": 0}, "on_each_pair's_order": {"agree": 51, "disagree": 0, "too_close_to_tell": 4}, "mean_difference": -0.724, "mean_absolute_difference_as_percent_of_the_mean_size": 35.1, "mean_absolute_difference_in_changes_between_members_as_percent_of_their_mean_size": 18.5}, "HSE06+rVV10 against r²SCAN+rVV10": {"on_each_member's_sign": {"agree": 9, "disagree": 0}, "on_each_pair's_order": {"agree": 25, "disagree": 3, "too_close_to_tell": 8}, "mean_difference": 0.0556, "mean_absolute_difference_as_percent_of_the_mean_size": 8.8, "mean_absolute_difference_in_changes_between_members_as_percent_of_their_mean_size": 34.8}}}]}